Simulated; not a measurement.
{"formula": "SrCaLa2Se4", "space_group": "P2/m", "property": "band gap", "method": {"name": "HSE06, without phonons or spin–orbit coupling", "program": "dft", "known_error": "In our tests HSE06 closed several narrow gaps, of up to 0.3 eV, and an optical one of 0.75 eV. A zero can also be false where the real crystal has a lower symmetry."}, "notes": ["The calculation keeps the crystal's symmetry, so it could miss a gap that needs orbitals or charges to order, or atoms to pair."], "structure": {"cell": {"a": 7.397, "b": 4.266, "c": 7.501, "beta": 109.13}, "sites": [["Sr", "1a", 0, 0, 0], ["Ca", "1e", 0.5, 0.5, 0], ["La", "1f", 0, 0.5, 0.5], ["La", "1g", 0.5, 0, 0.5], ["Se", "2m", 0.2585, 0, 0.7572], ["Se", "2n", 0.2553, 0.5, 0.2475]], "relaxed_in": "r²SCAN+rVV10", "starting_structure": "a calculated one from the Alexandria database"}, "values": {"band_gap_eV": 0.0}, "ground_state": {"method": "r²SCAN+rVV10", "program": "dft", "energy_above_hull_meV_per_atom": 56, "band_gap_eV": 0.0, "magnetic_order": "none"}, "run_times": {"this_property": ["HSE06 single point with band energies (8 atoms, 80 k-points, bands at 10 k-points): 29 s on 16 vCPUs (AMD EPYC)."]}}